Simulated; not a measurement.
{"formula": "HgBeS2", "space_group": "I-42d", "property": "point defect", "of": {"defect": "Li on Hg's site"}, "method": {"name": "HSE06 supercell at one k-point, with the atoms held where r²SCAN left them after a search in PBEsol, and corrected for its size", "program": "VASP 6.6.1, with our DFT code for the band gap and the permittivities, and pydefect 0.10.1 for the correction", "known_error": "Only two deep acceptors' levels were checked, which were 0.06 and 0.13 eV deeper than measured; it binds localised holes less deeply than our study in r²SCAN, by up to 2 eV in the widest gaps."}, "notes": ["Charges from +1 to −1 were calculated, in a supercell of 48 atoms whose images lie 10.1 Å apart. There, at one mean-value k-point, away from Γ, VASP relaxed nine defect structures with PBEsol, and then, with r²SCAN, the best at each charge that the defect held. A relaxation stops, often at its first step in the second functional, once it is predicted to gain under 4 meV more in the first or 8 meV in the second, and that gain is counted. One that runs out of steps may have up to 50 meV left. The size correction (after Kumagai and Oba) uses a static permittivity of 12.8 to 19.1 by axis.", "VASP then ran HSE06 on three of the defect's structures and on the perfect cell, with the atoms held. Those are the states that were stable in r²SCAN or might become so, and the hybrid hasn't tested any other charge. The valence-band top is the perfect cell's highest level, moved by r²SCAN's step from its k-point to the true top, and the gap of 2.5 eV is HSE06's by our DFT code. These values leave out spin–orbit coupling, which hardly changes the ground state's gap.", "This Li has no valence electron left to give once the defect's charge is −1, so at +1 the further holes are on the host's atoms. Only the nearest neighbours are listed, so longer bonds may be left out.", "The remaining notes are on the crystal's structure and ground state.", "The gap in r²SCAN is typically 20 to 30% too narrow, by our tests."], "caution": "Some of these results are doubtful; see the notes after them.", "values": {"host_band_gap_eV": 2.5, "stable_charges": [1, -1], "transition_levels": [{"charges": "+1/-1", "above_valence_band_eV": 0.49, "below_conduction_band_eV": 2.0}]}, "structure": {"cell": {"a": 5.481, "c": 10.228}, "sites": [["Hg", "4a", 0, 0, 0], ["Be", "4b", 0, 0, 0.5], ["S", "8d", 0.3182, 0.25, 0.125]], "relaxed_in": "r²SCAN", "starting_structure": "a calculated one from the Alexandria database"}, "ground_state": {"method": "r²SCAN", "program": "our DFT code", "energy_above_hull_meV_per_atom": 45, "magnetic_order": "none"}, "notes_on_the_results": {"notes": ["As the Fermi level rises through the gap, the defect's charge goes from +1 to −1. (+1/−1) lies 0.49 eV above the valence-band top and 2.00 eV below the conduction-band bottom. It takes more than one electron at once (negative U), and there the charge 0 lies 0.45 eV higher by a hydrogen-like estimate.", "Counting from the valence-band top, the study from r²SCAN's energies, in the same gap, has (+1/−1) at 0.42 eV. Not all of that study's levels are settled.", "At a charge of −1, it has 4 S at 2.46 Å, where Hg had 4 S at 2.56 Å. At a charge of +1, it has 4 S at 2.41 to 2.48 Å, where Hg had 4 S at 2.56 Å, and two S have formed a bond of 2.12 Å.", "HSE06 often makes so wide a gap too narrow, by a few tenths of an eV or, in the widest, by over 2 eV, so levels may lie further from one edge or both than is given, and one just inside the true gap may be missed."]}, "run_times": {"this_property": ["Our DFT code, r²SCAN single point (8 atoms, 75 k-points): 5 s on 4 vCPUs (Intel Xeon).", "Our DFT code, HSE06 single point with band energies (8 atoms, 75 k-points, bands at 1 k-point): 31 s on 16 vCPUs (Intel Xeon).", "Our DFT code, r²SCAN single point with band energies (8 atoms, 147 k-points, bands at 4 k-points): 4 s on 4 vCPUs (AMD EPYC 9R45).", "Our DFT code, r²SCAN DFPT Γ-point phonons, permittivity and Born charges with their ground state (8 atoms, 5×5×5 k-mesh, further k-points of its own for the field's response): 23 s on 16 vCPUs (AMD EPYC).", "Our DFT code, r²SCAN DFPT Γ-point phonons with their ground state (8 atoms, 432 k-points): 28 s on 16 vCPUs (AMD EPYC).", "pydefect, finite-size charge corrections, 17 runs: 1 to 4 s each on 4 vCPUs, summing to 35 s.", "Its runs, timed or not, include those on the perfect crystal, and the semilocal search for the defect's structures."]}}